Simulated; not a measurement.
{"material": "amorphous SiO₂/largely crystalline HfO₂ with an oxide layer of 50% Ba and 50% Yb", "family": "dipole layers between amorphous silica and largely crystalline hafnia", "design": {"dopant": "Ba", "codopant": "Yb", "share": 50}, "added_cations_1e14_per_cm2": {"Ba": 3.63, "Yb": 3.63}, "method": "Learned potentials made this structure. NEP89 quenched the two films, and PET-MAD relaxed them, and then, with every mass set to 25 u, melted the middle of the stack at 5000 K, held it at 3200 K for 4.5 ps, cooled it to 1400 K in 9 ps and then to 100 K, and relaxed it. r²SCAN in VASP at 420 eV (PAW, Γ point, dipole correction) then relaxed it for up to 12 steps, towards 0.12 eV/Å. Atoms tagged 0 stayed where the potentials put them, and those tagged 2 moved as one body. A threshold shift is the vacuum step of a blank, which is the same stack with a layer of HfO₂, less this stack's. The learned potential is poor for open 4f shells, so it melted Lu in place of Yb, and only the DFT relaxation tells the two apart. There Yb is trivalent, with its 4f electrons held in the core, so their levels are left out of the gap. Our DFT code has no PAW file of Eu, Gd or Yb with 4f in the core, so VASP calculated these cells. The undoped ones are our DFT code's.", "check_against_measurements": "This method missed its check: for six elements, differences between mean shifts were 0.32 V off, where 0.25 was allowed and predicting no change gives 0.44. That supports a large change's direction, and not its size. The other quantities are unchecked. No measured shift was compared for Ba. No measured shift was compared for Yb.", "limits": "There is no silicon channel, gate metal or fixed charge, and the layer was put at the interface by hand. The potentials have no explicit long-range electrostatics. PET-MAD's energies favour large dipoles more than r²SCAN's do, so it probably exaggerates differences between layers. The slab's free faces can set its gap. The melt's height is fixed by an assumed volume for each oxide, which the added thickness mostly repeats.", "note": "This is one small glass. Its step scatters from glass to glass by 0.6 to 1.2 V, depending on the layer, so only the mean of many is a prediction. A state's shares are of its weight inside VASP's PAW spheres, and another division would give other shares.", "zero_of_the_shifts": "The blank only adds HfO₂ to HfO₂, which should shift nothing, yet its vacuum step lies 0.26 ± 0.05 V from that of the stack with no layer, for an unknown cause. So the zero of these shifts is unsure by about that much, and those from the blank were mostly more negative than the measured ones.", "threshold_shift_of_all_cells_V": {"mean": -0.922, "standard_error": 0.08, "cells": 127, "mean_from_the_stack_with_no_layer": -0.654}, "r2SCAN": {"vacuum_step_hafnia_less_silica_eV": 0.762, "slab_gap_eV": 3.583, "highest_filled_state_shares": {"Si": 0.0, "O": 0.85, "Hf": 0.03, "Yb": 0.12, "Ba": 0.01}, "lowest_empty_state_shares": {"Si": 0.41, "O": 0.57, "Hf": 0.0, "Yb": 0.01, "Ba": 0.02}, "threshold_shift_V": -2.628, "largest_force_left_eV_per_angstrom": 0.199, "dopants": {"Ba": {"effective_coordination_number": 5.44, "oxygen_bond_angstrom": 2.687, "share_of_its_oxygens_on_Si": 0.73, "share_of_its_oxygens_on_Hf": 0.27}, "Yb": {"effective_coordination_number": 5.08, "oxygen_bond_angstrom": 2.17, "share_of_its_oxygens_on_Si": 0.57, "share_of_its_oxygens_on_Hf": 0.29}}, "Si_O_Si_bridges": 41, "oxygens_on_one_Si": 14, "O_O_bonds": 0}, "structure_from_the_learned_potentials": {"cell_angstrom": [10.5, 10.5, 30.0], "elements": "Si O O O O Si O Si O O O O O O O O Si O O O O Si Si O Si Si Si Si O O O O O O O O O Si O O O Si Si O O O Si O Si Si Si Si O O Si O O O O O O O Si Si O O Si Si O Si O O O O O O O Hf O O O O O O Hf Hf Hf Hf Hf Hf Hf O O Hf Hf Hf Hf Hf Hf Hf Hf Hf Hf O O O O O Hf O O O Hf O O Hf O O O O O O O O O O O O O Hf O O Hf O O O O O Hf O O O O O O O Yb Ba Ba O O O Yb Ba O Yb O O Ba O O Yb", "tags": "000001100110010111111111100010001000000110111110011101001001010011111110221112121112121112222121111112212212211121221112221222122211222211122112111111111111111111", "positions_angstrom": [[9.438, 1.567, 7.623], [3.667, 6.087, 7.783], [10.252, 8.343, 6.003], [7.912, 2.169, 7.776], [0.241, 3.894, 8.904], [0.153, 8.952, 12.039], [3.232, 0.182, 15.346], [0.986, 3.529, 7.531], [6.335, 0.138, 7.538], [8.197, 7.736, 15.263], [5.208, 3.736, 11.322], [3.45, 8.221, 9.306], [4.907, 9.695, 5.646], [1.001, 1.861, 11.407], [9.073, 8.654, 8.502], [4.987, 4.673, 13.937], [2.324, 5.408, 11.674], [0.107, 3.547, 13.293], [1.635, 5.7, 10.198], [1.612, 9.044, 12.652], [3.809, 5.941, 11.842], [6.195, 7.275, 10.995], [9.448, 7.424, 14.335], [9.494, 8.592, 13.133], [0.124, 5.235, 9.844], [6.342, 1.71, 7.893], [2.511, 9.424, 8.716], [1.383, 8.343, 6.206], [2.122, 2.092, 13.973], [2.467, 2.821, 7.654], [5.47, 8.047, 7.586], [5.261, 2.635, 7.077], [9.256, 5.93, 13.622], [9.355, 0.16, 6.843], [1.267, 4.969, 6.857], [10.402, 2.577, 6.767], [9.43, 6.233, 9.243], [3.481, 10.419, 6.058], [10.253, 1.352, 9.017], [1.764, 10.339, 9.811], [5.55, 6.53, 9.636], [2.72, 5.62, 6.536], [1.973, 1.21, 15.386], [9.859, 4.811, 11.237], [5.911, 2.041, 9.431], [6.365, 5.967, 11.979], [6.868, 1.036, 16.898], [7.583, 8.795, 6.258], [6.082, 9.27, 6.722], [5.73, 2.139, 11.129], [5.07, 4.987, 12.409], [9.133, 7.73, 9.805], [2.229, 6.995, 5.772], [10.072, 10.338, 11.302], [9.071, 9.065, 6.914], [2.196, 9.582, 5.488], [4.712, 1.094, 11.715], [1.453, 8.596, 7.812], [3.56, 4.339, 5.87], [7.726, 7.67, 10.564], [3.37, 10.364, 7.698], [10.408, 7.929, 10.772], [4.518, 7.212, 8.595], [3.714, 2.834, 6.557], [5.774, 2.238, 17.044], [1.208, 5.939, 12.744], [1.442, 2.752, 12.695], [10.319, 5.074, 12.809], [8.196, 1.279, 16.063], [0.523, 0.752, 10.342], [7.268, 2.239, 11.598], [3.457, 1.497, 5.627], [0.315, 9.82, 22.486], [3.819, 2.046, 22.694], [9.076, 5.882, 20.749], [0.261, 3.406, 18.852], [5.512, 3.412, 20.823], [7.318, 0.573, 24.075], [2.042, 0.74, 20.426], [7.314, 9.819, 22.488], [5.523, 5.9, 20.508], [0.3, 7.558, 15.151], [2.053, 3.415, 20.735], [5.566, 6.98, 24.506], [7.272, 4.789, 20.394], [3.817, 0.572, 24.073], [9.079, 2.201, 19.231], [7.295, 9.986, 20.347], [2.036, 7.462, 18.948], [2.066, 8.411, 22.97], [9.067, 3.164, 22.99], [9.065, 4.538, 24.46], [2.068, 1.723, 24.51], [9.062, 7.287, 19.351], [5.566, 8.41, 22.97], [0.308, 10.081, 20.36], [1.976, 2.131, 18.85], [5.477, 2.21, 19.116], [5.644, 7.366, 19.021], [3.736, 4.837, 20.329], [3.791, 10.111, 20.395], [7.316, 5.83, 24.085], [3.816, 5.83, 24.084], [5.668, 8.654, 20.818], [9.066, 6.979, 24.506], [5.565, 9.784, 24.437], [7.455, 8.64, 18.856], [2.064, 4.538, 24.459], [5.567, 3.162, 22.991], [3.927, 8.688, 19.027], [0.139, 8.691, 18.922], [5.591, 0.692, 20.485], [0.316, 5.829, 24.083], [2.223, 8.361, 17.069], [3.814, 4.57, 22.505], [0.317, 0.573, 24.073], [0.19, 0.904, 18.696], [6.124, 10.13, 16.574], [3.819, 0.799, 18.614], [0.315, 4.571, 22.504], [5.566, 4.538, 24.459], [7.317, 4.572, 22.504], [2.026, 8.704, 20.733], [0.316, 2.048, 22.695], [9.069, 9.783, 24.438], [2.065, 6.979, 24.504], [3.794, 3.411, 18.796], [3.816, 7.294, 22.689], [0.315, 7.293, 22.687], [9.066, 8.409, 22.971], [7.399, 6.142, 18.822], [9.101, 3.383, 20.86], [2.068, 3.162, 22.99], [9.067, 1.722, 24.512], [7.316, 7.293, 22.687], [7.318, 2.048, 22.696], [0.274, 6.227, 18.801], [7.381, 0.87, 18.538], [0.383, 4.804, 20.361], [5.569, 1.722, 24.512], [2.067, 9.785, 24.439], [2.055, 5.976, 20.577], [9.033, 8.654, 20.89], [3.812, 9.818, 22.485], [5.342, 8.477, 11.478], [2.408, 3.822, 11.972], [6.219, 8.429, 15.225], [9.671, 9.668, 16.762], [4.509, 4.656, 16.37], [6.442, 9.937, 13.76], [7.325, 3.345, 18.984], [8.998, 0.693, 20.582], [4.626, 9.813, 12.871], [8.397, 0.923, 13.46], [3.717, 6.149, 18.683], [4.039, 9.56, 17.05], [1.993, 2.107, 16.742], [5.359, 7.583, 17.043], [7.466, 4.309, 9.987], [4.15, 8.407, 14.541], [0.727, 0.192, 15.138], [2.024, 8.75, 14.824]]}, "structure_after_r2SCAN": {"cell_angstrom": [10.5, 10.5, 30.0], "elements": "Si O O O O Si O Si O O O O O O O O Si O O O O Si Si O Si Si Si Si O O O O O O O O O Si O O O Si Si O O O Si O Si Si Si Si O O Si O O O O O O O Si Si O O Si Si O Si O O O O O O O Hf O O O O O O Hf Hf Hf Hf Hf Hf Hf O O Hf Hf Hf Hf Hf Hf Hf Hf Hf Hf O O O O O Hf O O O Hf O O Hf O O O O O O O O O O O O O Hf O O Hf O O O O O Hf O O O O O O O Yb Ba Ba O O O Yb Ba O Yb O O Ba O O Yb", "tags": "000001100110010111111111100010001000000110111110011101001001010011111110221112121112121112222121111112212212211121221112221222122211222211122112111111111111111111", "positions_angstrom": [[9.438, 1.567, 7.623], [3.667, 6.087, 7.783], [10.252, 8.343, 6.003], [7.912, 2.169, 7.776], [0.241, 3.894, 8.904], [0.107, 8.926, 12.016], [3.172, 0.045, 15.214], [0.986, 3.529, 7.531], [6.335, 0.138, 7.538], [8.098, 7.661, 15.172], [5.194, 3.777, 11.253], [3.45, 8.221, 9.306], [4.907, 9.695, 5.646], [0.969, 1.839, 11.388], [9.073, 8.654, 8.502], [4.976, 4.653, 13.883], [2.303, 5.395, 11.658], [0.113, 3.512, 13.293], [1.627, 5.702, 10.181], [1.566, 9.033, 12.606], [3.782, 5.942, 11.801], [6.175, 7.311, 10.978], [9.354, 7.344, 14.262], [9.424, 8.522, 13.065], [0.118, 5.231, 9.84], [6.342, 1.71, 7.893], [2.511, 9.424, 8.716], [1.383, 8.343, 6.206], [2.13, 2.015, 13.904], [2.467, 2.821, 7.654], [5.47, 8.047, 7.586], [5.261, 2.635, 7.077], [9.177, 5.852, 13.55], [9.355, 0.16, 6.843], [1.267, 4.969, 6.857], [10.402, 2.577, 6.767], [9.43, 6.233, 9.243], [3.481, 10.419, 6.058], [10.253, 1.352, 9.017], [1.758, 10.339, 9.797], [5.56, 6.527, 9.618], [2.72, 5.62, 6.536], [1.92, 1.09, 15.28], [9.863, 4.766, 11.216], [5.889, 2.029, 9.416], [6.336, 6.011, 11.972], [6.743, 0.909, 16.761], [7.583, 8.795, 6.258], [6.082, 9.27, 6.722], [5.695, 2.168, 11.111], [5.049, 5.005, 12.367], [9.123, 7.724, 9.804], [2.229, 6.995, 5.772], [10.024, 10.301, 11.254], [9.071, 9.065, 6.914], [2.196, 9.582, 5.488], [4.683, 1.128, 11.709], [1.453, 8.596, 7.812], [3.56, 4.339, 5.87], [7.717, 7.691, 10.557], [3.37, 10.364, 7.698], [10.414, 7.907, 10.743], [4.518, 7.212, 8.595], [3.714, 2.834, 6.557], [5.639, 2.101, 16.908], [1.182, 5.909, 12.735], [1.433, 2.72, 12.666], [10.301, 5.025, 12.796], [8.072, 1.177, 15.927], [0.503, 0.727, 10.336], [7.238, 2.283, 11.568], [3.457, 1.497, 5.627], [0.191, 9.681, 22.307], [3.695, 1.908, 22.515], [8.957, 5.735, 20.576], [0.141, 3.264, 18.699], [5.397, 3.269, 20.661], [7.194, 0.435, 23.896], [1.924, 0.588, 20.271], [7.19, 9.681, 22.309], [5.395, 5.742, 20.323], [0.216, 7.447, 15.06], [1.927, 3.277, 20.574], [5.442, 6.842, 24.327], [7.155, 4.645, 20.228], [3.693, 0.434, 23.894], [8.959, 2.066, 19.081], [7.18, 9.84, 20.194], [1.921, 7.321, 18.816], [1.942, 8.272, 22.792], [8.943, 3.026, 22.811], [8.94, 4.4, 24.281], [1.943, 1.585, 24.331], [8.945, 7.141, 19.197], [5.442, 8.272, 22.791], [0.184, 9.936, 20.202], [1.85, 1.99, 18.744], [5.357, 2.061, 18.985], [5.535, 7.223, 18.887], [3.611, 4.694, 20.168], [3.671, 9.966, 20.251], [7.191, 5.692, 23.906], [3.692, 5.692, 23.905], [5.564, 8.505, 20.654], [8.941, 6.841, 24.327], [5.441, 9.646, 24.258], [7.34, 8.499, 18.704], [1.94, 4.4, 24.28], [5.443, 3.024, 22.812], [3.809, 8.527, 18.912], [0.022, 8.55, 18.768], [5.48, 0.539, 20.325], [0.192, 5.691, 23.904], [2.14, 8.251, 16.945], [3.69, 4.432, 22.326], [0.193, 0.435, 23.895], [0.081, 0.77, 18.553], [6.007, 10.003, 16.428], [3.709, 0.65, 18.485], [0.191, 4.433, 22.325], [5.442, 4.4, 24.28], [7.192, 4.434, 22.325], [1.899, 8.566, 20.575], [0.192, 1.91, 22.516], [8.945, 9.644, 24.26], [1.941, 6.841, 24.325], [3.674, 3.25, 18.669], [3.692, 7.156, 22.51], [0.191, 7.155, 22.508], [8.942, 8.271, 22.792], [7.28, 6.0, 18.675], [8.981, 3.246, 20.69], [1.944, 3.024, 22.811], [8.943, 1.584, 24.333], [7.192, 7.155, 22.509], [7.194, 1.91, 22.517], [0.162, 6.089, 18.653], [7.262, 0.728, 18.385], [0.258, 4.67, 20.196], [5.445, 1.584, 24.334], [1.943, 9.647, 24.26], [1.936, 5.835, 20.412], [8.918, 8.512, 20.72], [3.687, 9.68, 22.307], [5.306, 8.53, 11.38], [2.387, 3.804, 11.944], [6.082, 8.26, 15.11], [9.568, 9.593, 16.657], [4.306, 4.468, 16.291], [6.334, 9.824, 13.676], [7.206, 3.195, 18.834], [8.877, 0.545, 20.401], [4.508, 9.807, 12.845], [8.272, 0.82, 13.398], [3.582, 5.993, 18.516], [3.952, 9.465, 16.985], [1.932, 1.982, 16.632], [5.236, 7.487, 16.926], [7.458, 4.327, 9.987], [4.036, 8.271, 14.372], [0.662, 0.095, 15.012], [1.963, 8.606, 14.764]]}, "run_times": ["melt and quench of 2 cells with the learned potential PET-MAD, 64 runs (162 atoms): 2,030 to 5,521 s each on 4 vCPUs (AMD EPYC, Intel Xeon).", "r²SCAN relaxation in VASP, 128 runs (162 atoms): 865 to 6,816 s each on 16 vCPUs (AMD EPYC, Intel Xeon).", "HSE06 single point in VASP, 4 runs (162 atoms): 1,138 to 2,024 s each on 16 vCPUs (AMD EPYC, Intel Xeon)."]}